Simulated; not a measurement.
{"formula": "Ag2GaAlSe4", "space_group": "I-4", "property": "point defect", "of": {"defect": "Sr on Ag's site", "site": ["Ag", "2c", 0, 0.5, 0.25]}, "method": {"name": "r²SCAN+rVV10 supercell at one k-point, searched from several starting structures in PBEsol, corrected for its size, and set against HSE06's band edges", "program": "VASP 6.6.1, with our DFT code for the band edges and the permittivity, and pydefect 0.10.1 for the correction", "known_error": "Twenty donors' levels were 0.15 eV from measured ones on average, but the seven deeper than 0.1 eV were 0.4 off and the worst 1.4; formation energies were 0.5 eV off for Schottky and Frenkel pairs, nearly all in halides, and a like calculation of neutral oxygen vacancies was 0.8 eV off."}, "notes": ["Charges from +1 to −1 were calculated, in a supercell of 48 atoms whose images lie 10.9 Å apart. There, at one mean-value k-point, away from Γ, VASP relaxed 14 defect structures with PBEsol, and then, with r²SCAN+rVV10, the best at each charge that the defect held. A relaxation stops, often at its first step in the second functional, once it is predicted to gain under 4 meV more in the first or 8 meV in the second, and that gain is counted. One that runs out of steps may have up to 50 meV left. The size correction (after Kumagai and Oba) uses a static permittivity of 9.2 to 9.4 by axis. Of two sites it is on the one that is lowest at a charge of +1, by 0.00 eV in PBEsol. Its other charges were started only there, and on another site its levels may differ.", "Only the nearest neighbours are listed, so longer bonds may be left out.", "The remaining notes are on the crystal's structure and ground state.", "r²SCAN+rVV10 puts Cu's and Ag's filled d levels too high, so such a compound's gap is typically 0.6 to 1.1 eV too narrow, and can close."], "caution": "Some of these results are doubtful; see the notes after them.", "values": {"stable_charges": null, "transition_levels": null, "formation_energy_with_fermi_level_at_valence_band_top_eV": null, "formation_energy_with_fermi_level_in_mid_gap_eV": null}, "structure": {"cell": {"a": 5.985, "c": 10.886}, "sites": [["Ag", "2a", 0, 0, 0], ["Ag", "2c", 0, 0.5, 0.25], ["Ga", "2b", 0, 0, 0.5], ["Al", "2d", 0, 0.5, 0.75], ["Se", "8g", 0.2163, 0.2509, 0.6259]], "relaxed_in": "r²SCAN+rVV10", "starting_structure": "a calculated one from the Open Quantum Materials Database"}, "ground_state": {"method": "r²SCAN+rVV10", "program": "our DFT code", "energy_above_hull_meV_per_atom": 1, "magnetic_order": "none"}, "notes_on_the_results": {"notes": ["The band edges are HSE06's, by our DFT code, 1.9 eV apart. Aligned by the mean electrostatic potential, HSE06's valence-band top lies 0.38 eV below r²SCAN+rVV10's, and its conduction-band bottom 0.23 eV above r²SCAN+rVV10's, whose gap is 1.27 eV with the supercell's settings. Unless it is said below, a deep level stays put while those edges move, so its depth changes by that edge's shift.", "The defect's levels aren't settled, since at a charge of −1 the whole cell rearranged. Started from the same rearrangement, the perfect supercell gains nothing that matters in PBEsol, so the rearrangement is the defect's own, and reaches too far for this cell.", "The study goes on without counting those runs of the defect, so none of the numbers below is settled. That leaves no calculated state at a charge of −1, though one there may be stable. It may lie far lower, so any formation energy below may be far too high, and any charge beyond those that were calculated is a guess. As the Fermi level rises through the gap, the defect's charge goes from +1 to 0. (+1/0) is shallow: no deeper state of its electron was found, and a hydrogen-like model with a calculated band mass of 0.15 free-electron masses binds it by roughly 0.023 eV.", "At a charge of +1, it has 4 Se at 2.88 to 2.95 Å, where Ag had 4 Se at 2.64 Å, and lies 0.4 Å off the site.", "Formation energy, not settled: 1.50 eV with the Fermi level in mid-gap (0.56 eV at the valence-band top and 2.42 eV at the conduction-band bottom), under the conditions of growth that favour the defect most, with chemical potentials, counted from the elements at 0 K, of −4.58 eV for Sr and 0.00 eV for Ag, in equilibrium with elemental Ag, solid AgAlSe₂ from the Materials Project and solid SrAl₂Se₄ from the Materials Project. These energies put the crystal 1 meV per atom above its competing phases of other formulas, which is within the functional's error, so it is taken as level with them, which narrows the chemical potentials' range or fixes them.", "At a charge of −1 at least one starting structure didn't settle, or rearranged the whole cell, and is left out.", "These further numbers aren't settled. A state at a charge of −1 isn't counted, since the whole cell rearranged. If it is counted, then by r²SCAN+rVV10's own states, at +1 and −1, the uncounted state at a charge of −1 misses being stable by 0.11 eV."]}, "run_times": {"this_property": ["Our DFT code, r²SCAN single point, 2 runs (8 atoms): 8 s (4×4×4 k-mesh) and 15 s (200 k-points) on 4 vCPUs (AMD EPYC).", "Our DFT code, r²SCAN single point with band energies, 3 runs (8 atoms): from 9 s (4×4×4 k-mesh, bands at 3 k-points) to 21 s (4×4×4 k-mesh, bands at 62 k-points) on 4 vCPUs (AMD EPYC), summing to 40 s.", "Our DFT code, HSE06 single point with band energies (8 atoms, 75 k-points, bands at 2 k-points): 57 s on 16 vCPUs (AMD EPYC).", "Our DFT code, r²SCAN DFPT Γ-point phonons, permittivity and Born charges with their ground state (8 atoms, 128 k-points, further k-points of its own for the field's response): 78 s on 16 vCPUs (AMD EPYC).", "pydefect, finite-size charge corrections, 20 runs: 2 to 3 s each on 4 vCPUs, summing to 45 s.", "Its runs, timed or not, include those on the perfect crystal, and any on an element, but not those behind its hull of competing phases."]}}